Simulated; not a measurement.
{"formula": "CaLa3Se4", "space_group": "Pm-3m", "property": "relaxed structure and formation energy", "method": {"name": "r²SCAN+rVV10", "program": "dft"}, "notes": ["A learned potential took the relaxation's first steps, and DFT finished it. No distortion of lower symmetry was looked for, except any that an order of spins or orbitals brings, so the crystal may be unstable against one.", "The hull is built from a list of measured and predicted phases of these elements, in the same method. Most of those were relaxed by a learned potential and then loosely by DFT, which in a few left the potential's cell as it was.", "The states at the Fermi level are averaged over about 0.1 eV.", "A label such as Se1 counts that element's sites, in the structure's order.", "The formation energy is relative to fcc Ca, double hcp La and trigonal Se.", "Our list of phases has no other structure of this formula, so none was compared."], "values": {"formation_energy_eV_per_atom": -2.256, "energy_above_hull_meV_per_atom": 33, "cohesive_energy_eV_per_atom": 5.47, "band_gap_eV": 0.0, "states_at_fermi_level_per_eV_per_atom": 0.47, "unenhanced_sommerfeld_coefficient_mJ_per_K2_per_mol_of_atoms": 1.11, "density_g_per_cm3": 5.8, "volume_Å3_per_atom": 27.67, "magnetic_order": "none", "dimensions_of_bonding": 3, "is_polar": false, "nearest_neighbours_Å": {"Ca–Se": 3.02, "La–Se": 3.02}, "neighbours": {"Ca": "6 Se at 3.02 Å [CaSe₆ octahedron]", "La": "6 Se at 3.02 Å [LaSe₆ octahedron]", "Se1": "6 La at 3.02 Å", "Se2": "2 Ca at 3.02 Å and 4 La at 3.02 Å"}, "lowest_mixture_of_other_formulas": [{"formula": "LaSe", "space_group": "Fm-3m", "share_of_atoms": 0.75, "formation_energy_eV_per_atom": -2.274, "structure_is_from": "the Materials Project"}, {"formula": "CaSe", "space_group": "Fm-3m", "share_of_atoms": 0.25, "formation_energy_eV_per_atom": -2.337, "structure_is_from": "the Materials Project"}], "energy_above_that_mixture_meV_per_atom": 33}, "structure": {"cell": {"a": 6.049}, "sites": [["Ca", "1a", 0, 0, 0], ["La", "3c", 0, 0.5, 0.5], ["Se", "1b", 0.5, 0.5, 0.5], ["Se", "3d", 0.5, 0, 0]], "relaxed_in": "r²SCAN+rVV10", "before_relaxation": {"source": "a calculated one from the Alexandria database", "space_group": "Pm-3m", "cell": {"a": 6.078}, "sites": [["Ca", "1a", 0, 0, 0], ["La", "3c", 0, 0.5, 0.5], ["Se", "1b", 0.5, 0.5, 0.5], ["Se", "3d", 0.5, 0, 0]]}}, "notes_on_the_results": {"notes": ["Through its 6 Se, Ca shares edges with 12 La, and corners with 6 Ca (Ca–Se–Ca 180°). Through its 6 Se, La shares edges with 4 Ca and 8 La, and corners with 6 La (La–Se–La 180°).", "No lower state came from starting with parallel or opposed spins."], "on_the_method": {"known_error": "On compounds with a large volume per atom in our tests, it missed measured formation enthalpies by 0.06 eV per atom and volumes by 1.7% on average. Its competing phases and elements may have used any of our builds. Put on one zero, their energies agreed within 0.13 meV per atom in nine of ten, but about one magnetic run in fifty ended in another state."}}, "run_times": {"relaxation_and_ground_state": ["The learned potential PET-MAD, first guess at the structure, which DFT may not use (8 atoms): 12 s on 4 vCPUs (Intel Xeon).", "r²SCAN+rVV10 single point, 7 runs (8 atoms): from 8 s (54 k-points, spin-polarised) to 22 s (128 k-points, spin-polarised, light settings) on 4 vCPUs (AMD EPYC), summing to 1.7 min.", "r²SCAN+rVV10 single point, 2 runs (16 atoms, spin-polarised, light settings): 6 s (4×4×4 k-mesh) and 10 s (64 k-points) on 16 vCPUs (AMD EPYC).", "r²SCAN+rVV10 relaxation (8 atoms, 256 k-points, 4 steps): 10 s on 16 vCPUs (AMD EPYC).", "r²SCAN+rVV10 single point with band energies (8 atoms, 256 k-points, bands at 72 k-points): 8 s on 16 vCPUs (AMD EPYC).", "Together these used 17 vCPU-minutes."]}}